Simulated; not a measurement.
{"formula": "La2Pt3Sb", "space_group": "Fmmm", "property": "optical response and colour of a metal", "method": {"name": "r²SCAN", "program": "dft", "known_error": "In our tests on 21 metals, its reflectance near 633 nm missed the measured one by 4 percentage points in the median, but by 19 to 28 in copper, TiN and AuAl₂, and in an earlier test by 38 in VN."}, "notes": ["The spectrum is that of independent particles, without local fields or spin–orbit coupling. The free electrons' damping isn't calculated, but taken as 0.1 eV. The transitions between bands are smeared by 0.1 eV, and their lifetimes, which would smooth peaks and dips, are left out.", "A reflectance is a flat surface's at normal incidence, and the colour is that of its mirror reflection in daylight. They and ε are means over polarisations. The film is free-standing and has that mean ε, and the sunlight is AM1.5G. The sphere is far smaller than the wavelength, and a value for a range is a mean over photon energy.", "r²SCAN misplaces the f levels of La, so the transitions from or to them are unreliable.", "The lowest plasmon is taken as the first energy at which ε₁ rises through zero with an ε₂ under 2, or under 5 if that zero is sharp. The strongest peak of energy loss can lie far higher. Over 8 eV ε₁ often grazes zero, so the plasmon can be many eV wide, and another zero could have counted. Its energy hasn't been tested against measurement."], "values": {"unscreened_plasma_energy_of_free_electrons_eV": 1.73, "least_unscreened_plasma_energy_over_polarisations_eV": 1.59, "polarisation_of_plasmon_and_onset": "along c", "lowest_plasmon_eV": 12.24, "interband_onset_eV": null, "reflectance_percent": {"450 nm": 49, "550 nm": 49, "633 nm": 52, "650 nm": 53}, "permittivity_at_633_nm": {"ε1": 0.52, "ε2": 19}, "interband_ε2": {"0.5 eV": 38, "0.75 eV": 36, "1 eV": 40, "1.25 eV": 39, "1.5 eV": 25, "2 eV": 18, "3 eV": 13, "5 eV": 8.9}, "colour_CIELAB": {"L*": 76, "a*": 2, "b*": 0, "C*": 2}, "sunlight_absorbed_by_an_opaque_piece_percent": 46, "daylight_through_a_10_nm_film_percent": 26, "width_of_hyperbolic_range_eV": 0.0, "absorption_of_a_small_sphere_in_water_um2_per_um3": {"400 to 700 nm": 15, "700 to 1350 nm": 4.5}, "mean_interband_ε2_from_800_to_2500_nm": 36}, "structure": {"cell": {"a": 8.176, "b": 9.137, "c": 15.641}, "sites": [["La", "8f", 0.25, 0.25, 0.25], ["La", "8g", 0.2341, 0, 0], ["Pt", "8i", 0, 0, 0.1663], ["Pt", "16m", 0, 0.2484, 0.0833], ["Sb", "8i", 0, 0, 0.3352]], "relaxed_in": "r²SCAN", "starting_structure": "a calculated one from the Alexandria database"}, "ground_state": {"method": "r²SCAN", "program": "dft", "energy_above_hull_meV_per_atom": 83, "magnetic_order": "none"}, "notes_on_the_results": {"notes": ["The free electrons' plasma energy is 1.73 eV (1.6 along a, 1.6 along b and 2.0 along c). The plasmon is given for light polarised along c, where the crystal conducts best. That polarisation's ε₁ first rises through zero at 0.22 eV, but with an ε₂ of 104 that is too damped to count as a plasmon. The lowest zero that is sharp, or has little loss, is the plasmon at 12.24 eV.", "Up to 8 eV, the mean ε₂ of the transitions between bands has a local peak of 42 at 1.1 eV. For light polarised along c, the ε₂ of the transitions between bands is already over 1 at 0.3 eV, the lowest energy that is looked at, so no onset is given. A clear window, in which it stays under 1 just above the plasmon, is looked for only where the plasmon lies under 5 eV.", "At 633 nm, by axis, ε is 6.7 + 15i along a, −2.5 + 18i along b and −2.7 + 24i along c. Depending on the polarisation, it reflects 44% along a, 55% along b and 59% along c, a contrast of 15 points.", "The absorption of a small sphere of it in water has no strong, clear peak between 0.5 and 5 eV, but rises to 57 μm² per μm³ by 5 eV. The sphere's plasmon needs ε₁ near −3.5 and a small ε₂.", "From 1.21 eV to 4.27 eV, ε₁ is negative for one polarisation and positive for another, and that is the widest of several such stretches. But to count as hyperbolic it has to be larger in size than ε₂ in both, and no such range is 0.05 eV wide. Within that stretch it comes nearest at 3.68 eV, where ε is 3.3 + 9.9i along a, −1.3 + 8.3i along b and −2.7 + 8.0i along c."]}, "run_times": {"this_property": ["r²SCAN single point with independent-particle optics (12 atoms, 243 k-points, 252 bands, k·p interpolation between the k-points): 6.6 min on 4 vCPUs (Intel Xeon)."]}}